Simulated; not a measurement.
{"formula": "CdAlSbTe", "space_group": "R3m", "property": "point defect", "of": {"defect": "In on Cd's site"}, "method": {"name": "HSE06 supercell at one k-point, with the atoms held where r²SCAN+rVV10 left them after a search in PBEsol, and corrected for its size", "program": "VASP 6.6.1, with our DFT code for the band gap and the permittivities, and pydefect 0.10.1 for the correction", "known_error": "Twenty donors' levels were 0.13 eV from measured ones on average, but the eight deeper than 0.1 eV were 0.3 off and the worst 1.2."}, "notes": ["Charges from +1 to −1 were calculated, in a supercell of 48 atoms whose images lie 11.8 Å apart. There, at one mean-value k-point, away from Γ, VASP relaxed twelve defect structures with PBEsol, and then, with r²SCAN+rVV10, the best at each charge that the defect held. A relaxation stops, often at its first step in the second functional, once it is predicted to gain under 4 meV more in the first or 8 meV in the second, and that gain is counted. One that runs out of steps may have up to 50 meV left. The size correction (after Kumagai and Oba) uses a static permittivity of 11.0 to 11.6 by axis.", "Only the nearest neighbours are listed, so longer bonds may be left out.", "The remaining notes are on the crystal's structure and ground state.", "The gap in r²SCAN+rVV10 is typically 20 to 30% too narrow, by our tests.", "With spin–orbit coupling a gap in r²SCAN+rVV10 is usually too narrow, so it needn't be nearer the real one than the gap without."], "structure": {"cell": {"a": 4.44, "c": 22.177}, "sites": [["Cd", "3a", 0, 0, 0], ["Al", "3a", 0, 0, 0.4946], ["Sb", "3a", 0, 0, 0.1249], ["Te", "3a", 0, 0, 0.614]], "relaxed_in": "r²SCAN+rVV10", "starting_structure": "a calculated one from the Materials Project"}, "values": {"host_band_gap_eV": 1.78, "stable_charges": [1, -1], "transition_levels": [{"charges": "+1/-1", "above_valence_band_eV": 1.63, "below_conduction_band_eV": 0.15}]}, "ground_state": {"method": "r²SCAN+rVV10", "program": "our DFT code", "energy_above_hull_meV_per_atom": 15, "magnetic_order": "none"}, "notes_on_the_results": {"notes": ["VASP then ran HSE06 on four of the defect's structures and on the perfect cell, with the atoms held. Those are the states that were stable in r²SCAN or might become so, and the hybrid hasn't tested any other charge. The valence-band top is the perfect cell's highest level, moved by r²SCAN's step from its k-point to the true top, and the gap of 1.8 eV is HSE06's by our DFT code. These values leave out spin–orbit coupling, which narrows the ground state's gap by 0.23 eV.", "As the Fermi level rises through the gap, the defect's charge goes from +1 to −1. (+1/−1) lies 1.63 eV above the valence-band top and 0.15 eV below the conduction-band bottom. It takes more than one electron at once (negative U), and there the charge 0 lies 0.14 eV higher by a hydrogen-like estimate.", "Counting from the valence-band top, the study from r²SCAN+rVV10's energies, in the same gap, has (+1/−1) at 1.51 eV.", "At a charge of +1, it has 3 Te at 2.80 Å and 1 Sb at 2.81 Å, where Cd had 1 Sb at 2.77 Å and 3 Te at 2.82 Å. At a charge of −1, it has 1 Sb at 2.98 Å, 2 Te at 3.00 Å, 1 Al at 3.11 Å and 2 Cd at 3.16 Å, where Cd had 1 Sb at 2.77 Å and 3 Te at 2.82 Å (of which 1 Te is now 4.22 Å away), and lies 1.9 Å off the site."]}, "run_times": {"this_property": ["Our DFT code, r²SCAN single point, 2 runs (4 atoms): 2 s (75 k-points) and 7 s (338 k-points) on 4 vCPUs.", "Our DFT code, r²SCAN single point with band energies, 3 runs (4 atoms): from 3 s (75 k-points, bands at 3 k-points) to 14 s (196 k-points, bands at 4 k-points) on 4 vCPUs (AMD EPYC), summing to 23 s.", "Our DFT code, HSE06 single point with band energies (4 atoms, 75 k-points, bands at 1 k-point): 25 s on 16 vCPUs (AMD EPYC).", "Our DFT code, r²SCAN DFPT Γ-point phonons, permittivity and Born charges with their ground state (4 atoms, 108 k-points, 432-point k-mesh for the density and further k-points of its own for the field's response): 3.5 min on 4 vCPUs (Intel Xeon).", "pydefect, finite-size charge corrections, 17 runs: 2 to 3 s each on 4 vCPUs, summing to 37 s.", "Its runs, timed or not, include those on the perfect crystal, and the semilocal search for the defect's structures."]}}